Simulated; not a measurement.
{"film": "amorphous In–Ga–Zn oxide (In:Ga:Zn = 2:1:1)", "defect": "one added H", "method": "Plane-wave PAW DFT in VASP 6.6.1, with the potentials In_d, Ga_d_GW, Zn, O and H, at 450 eV, in a periodic amorphous cell of about 72 metal atoms, made self-consistent at the one k-point (¼, ¼, ¼). Each run begins with a rough one in PBEsol, which in a charged cell gives a BRMIX warning, as it starts from neutral atoms. Every run is a single point at a structure that r²SCAN relaxed in our DFT code, in a cell that a learned potential had quenched. A defect's structure is a minimum from a search about one site. It needn't be the lowest there, nor its charge the stable one. The cell has one defect for about 100 O, and a uniform background cancels any charge. Its O are matched to the perfect film's by the least movement, which also names any vacant site, and a distance from the defect is from the nearest of that site and its H. r²SCAN and LAK are meta-GGAs, and HSE06 is a screened hybrid. A quadrupole coupling, as NMR sees it, is C_Q = eQV_zz/h, where V_zz is the largest principal value in size of the electric field gradient at the nucleus, with the atoms at rest and no spin. η is that tensor's asymmetry, from 0 to 1, and near 1 the sign of C_Q means little. Q is 2.85783 for ²H, −25.58 for ¹⁷O, 772 for ¹¹⁵In, 107 for ⁷¹Ga and 122 for ⁶⁷Zn, in mb (Pyykkö, Mol. Phys. 116, 1328, 2018), the last good to 8%. The cores are frozen, so their polarisation is left out. The atoms described are any H, any hydroxyl's O, the nearest metal to any H on metal and, where electrons are trapped, the nearby metal or pair of metals whose spheres gain most s electrons in r²SCAN. Beside an H, those must also match the metals that hold the electrons in our DFT code. If that leaves no O or no metal, the most changed one is added, which is that within 4 Å whose 1s level the defect moves most, up or down. In, Ga and Zn count as bonded to O within 2.65, 2.35 and 2.5 Å, and to H within 2.45, 2.2 and 2.25, and H to O within 1.3.", "film's_making": "The film is modelled by 8 cubic, periodic and stoichiometric cells of 171 atoms, with no surface and no hydrogen of their own. A learned potential cooled each from a melt, at 10 K/ps from 1,900 to 700 K, at no pressure. r²SCAN relaxed the cells to zero pressure, though a cube keeps a shear stress of about 1 GPa, and aged them: it put a vacancy (neutral, and +2) or a proton at each O, or a hydride beside each metal atom, relaxed, undid that and relaxed again, and kept any form that was over 0.04 eV lower with no O–O or metal–metal bond. A wider search can still find lower ones. A sputtered or ALD film isn't made so, and its structure may differ.", "known_errors": "Against PySCF's r²SCAN with all electrons in 11 small molecules, the gradients at In, Ga and Zn were on average 10 to 12% too small with the usual potentials, and 2 to 4% with semicore ones, which free the next s and p shells. With either they were about 4% too small at O, and 3% too large at H. In four cells of amorphous InGaZnO₄, semicore potentials raised In's by 10%, Ga's by 9% and Zn's by 4%. No value here is corrected for that. In five defects' cells with the usual potentials, a cutoff of 600 eV or four k-points moved an element's in r²SCAN by under 1% on average. No larger cell was tried, and no second code has repeated a film.", "lab_check": "Against seven measured couplings of Zn, Ga and O in crystalline oxides and hydroxides, r²SCAN's median miss was 20%, which misses our bar of 15%, LAK's 20% and HSE06's 18%. r²SCAN's were 20 to 26% too small at three Ga, 43% at the one Zn, and up to 17% too large at three O. With semicore potentials, which we tried afterwards, its median miss was 18%. We found none at In or H, or in a film.", "series": "Quadrupole couplings: added H atoms in amorphous In–Ga–Zn oxide (In:Ga:Zn = 2:1:1)", "cell": {"name": "cell 7, site 149, from a later search", "atoms_with_no_defect": "In36 Ga18 Zn18 O99", "side_Å": 13.11, "film's_density_g/cm³": 6.1}, "charge": "+1", "hydrogen_is": "a hydroxyl", "atoms_within_4_Å_of_the_defect_or_described_below,_by_their_numbers_in_this_cell,_xyz_in_Å": "H 171: 0.00 0.00 0.00; O 78: 0.19 0.87 -0.42; O 149: -0.08 -1.77 1.05; O 120: -1.71 0.15 1.90; Zn 56: -0.30 1.04 -2.35; O 108: 0.74 -2.05 -1.51; In 29: 2.40 1.22 -0.12; O 76: 2.14 0.15 1.72; In 2: -0.96 2.84 0.29; In 32: -2.89 -0.77 0.46; In 21: 1.98 -1.93 1.27; In 33: 0.66 1.02 2.95; O 102: 0.70 2.77 1.64; Zn 67: -1.07 -1.60 2.69; O 138: -1.24 -0.51 -3.14; O 163: -1.24 2.68 -1.77; In 28: -0.33 -3.42 -0.30; O 82: 2.98 -0.07 -1.75; O 92: -2.41 -2.74 -0.13; Ga 43: -0.28 -2.07 -3.06; O 142: 2.28 2.56 -1.70", "about_this_form": ["The film doesn't go back once this defect is undone, so its changes include a lasting rearrangement."], "nuclei": [{"nucleus": "²H of atom 171", "is": "a hydroxyl's H", "neighbours_(and_how_many_O_each_metal_has)": "nearest O at 0.983 and 2.06 Å; its O has Zn at 2.00 Å (4 O), In at 2.26 Å (5 O), In at 2.40 Å (5 O)", "C_Q_MHz": {"r²SCAN": 0.244, "LAK": 0.244, "HSE06": 0.245}, "η": {"r²SCAN": 0.05, "LAK": 0.05, "HSE06": 0.05}}, {"nucleus": "¹⁷O of atom 78", "is": "a hydroxyl's O", "neighbours_(and_how_many_O_each_metal_has)": "Zn at 2.00 Å (4 O), In at 2.26 Å (5 O), In at 2.40 Å (5 O); H at 0.983 Å", "from_the_defect_Å": 0.98, "in_the_perfect_film": "Zn at 2.06 Å (4 O), In at 2.16 Å (5 O), In at 2.20 Å (6 O), In at 2.22 Å (6 O)", "moved_from_there_Å": 0.36, "in_the_perfect_film_in_r²SCAN": {"C_Q_MHz": 2.95, "η": 0.68}, "C_Q_MHz": {"r²SCAN": -5.35, "LAK": -5.58, "HSE06": -5.39}, "η": {"r²SCAN": 0.18, "LAK": 0.16, "HSE06": 0.2}}, {"nucleus": "¹¹⁵In of atom 2", "is": "the most changed metal within 4 Å", "neighbours": "O at 2.06, 2.09, 2.14, 2.16 and 2.40 Å; nearest metal Zn at 3.26 Å", "from_the_defect_Å": 3.02, "in_the_perfect_film": "O at 2.10, 2.11, 2.15, 2.20, 2.27 and 2.60 Å; nearest metal Zn at 3.15 Å", "moved_from_there_Å": 0.34, "in_the_perfect_film_in_r²SCAN": {"C_Q_MHz": 149, "η": 0.66}, "C_Q_MHz": {"r²SCAN": 169, "LAK": 168, "HSE06": 179}, "η": {"r²SCAN": 0.35, "LAK": 0.35, "HSE06": 0.36}}], "other_atoms_within_4_Å": {"columns": "the atom (and its neighbours), its distance from the defect in Å, C_Q in MHz in the perfect film in r²SCAN, the same here in r²SCAN, LAK and HSE06, and η here in r²SCAN", "rows": ["O 149 (In2Zn, was In3Zn) 2.06 3.38 2.58 2.31 2.74 0.76", "O 120 (In2Zn, was In3Zn) 2.56 -3.09 -3.65 -3.50 -3.82 0.62", "Zn 56 (4 O) 2.59 -19.0 -16.6 -16.8 -17.2 0.95", "O 108 (In2Ga) 2.65 4.65 3.81 3.51 4.02 0.40", "In 29 (5 O) 2.69 -173 263 259 276 0.79", "O 76 (In4) 2.75 -1.04 -2.76 -2.65 -2.85 0.89", "In 32 (4 O) 3.02 -260 246 243 264 0.30", "In 21 (5 O) 3.04 92 184 181 191 0.35", "In 33 (5 O, was 6 O) 3.19 -244 260 257 273 0.85", "O 102 (In3, was In4) 3.29 -2.98 5.35 5.02 5.64 0.50", "Zn 67 (4 O) 3.30 27.2 16.3 16.7 16.9 0.69", "O 138 (GaZn2) 3.41 5.33 5.24 4.93 5.40 0.39", "O 163 (InGaZn) 3.44 5.28 5.61 5.14 5.85 0.40", "In 28 (6 O, was 5 O) 3.45 175 192 191 204 0.80", "O 82 (In3) 3.45 5.91 4.94 4.47 5.27 0.62", "O 92 (In4) 3.65 -2.37 -2.49 -2.47 -2.52 0.30", "Ga 43 (4 O) 3.70 10.9 11.7 11.8 12.2 0.93", "O 142 (In3, was In4) 3.82 3.67 4.26 3.90 4.53 0.76"]}, "run_times": ["r²SCAN ground state, with core levels and field gradients, in VASP, 2 runs (171 to 172 atoms): 566 to 644 s each on 16 vCPUs (AMD EPYC, Intel Xeon).", "LAK ground state, with core levels and field gradients, in VASP (172 atoms): 787 s on 16 vCPUs (Intel Xeon).", "HSE06 ground state, with core levels and field gradients, in VASP (172 atoms): 2,777 s on 16 vCPUs (AMD EPYC)."]}